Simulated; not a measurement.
{"formula": "Zr2TiIn3", "space_group": "Cmmm", "property": "orbital make-up of the electronic states", "method": {"name": "r²SCAN, with Löwdin's projections of the states", "program": "our DFT code", "known_error": "In our tests on 61 crystals, our DFT code and VASP agreed within 0.05 eV on a centre and 1 point on a share nine times in ten, but another choice of orbitals often changes a share by 10 to 60% of itself, and typically moves a centre by 0.1 eV, or by 0.3 for an early metal's d and 0.7 for a metal's p."}, "notes": ["Our DFT code projects the states on free atoms' orbitals, made orthogonal by Löwdin's method, and our own script averages over energy, so counts and shares are approximate.", "A shell's centre is the mean energy of the middle 80% of its filled states, over all its element's atoms, and its marks are the means around their 10% and 90% points. Its count includes its share of the bonds, so a formally empty shell has one too.", "Energies are from the Fermi level, and states are counted down to −17 eV. A shell may have gaps between its marks, so its centre is a mean and needn't be a level. Weight in a distant band can pull a mark far out, and the centre too.", "Densities of states are of both spins, and are converged to about 5%, except beside narrow peaks and in dips. Those at the Fermi level are averaged over about 0.1 eV, so beside a steep edge they take in its tail.", "The rest of the states lies in shells that aren't named, such as most elements' outer s, or in no orbital, as between the atoms. Most metals' empty p shells aren't projected on, so their neighbours' counts and shares take in part of that weight.", "These states are calculated without spin–orbit coupling, which would split In 5p.", "The remaining notes are on the crystal's structure and ground state.", "r²SCAN can give a metal moments that are too large, or that the real one lacks, and can choose the wrong order."], "values": {"filled_shells": {"Zr 4d": {"electrons_per_atom": 3.2, "centre_eV": -1.68, "lower_mark_eV": -4.8, "upper_mark_eV": -0.4}, "Ti 3d": {"electrons_per_atom": 2.8, "centre_eV": -1.35, "lower_mark_eV": -3.5, "upper_mark_eV": -0.4}, "In 5s": {"electrons_per_atom": 1.1, "centre_eV": -6.24, "lower_mark_eV": -8.5, "upper_mark_eV": -3.0}, "In 5p": {"electrons_per_atom": 2.3, "centre_eV": -2.94, "lower_mark_eV": -6.8, "upper_mark_eV": -1.0}}, "states_at_the_fermi_level_per_eV_per_atom": 0.54, "mean_states_per_eV_per_atom_in_ranges_from_the_fermi_level": {"−1.5 to 0 eV": 0.71, "−0.3 to 0 eV": 0.51, "0 to 0.3 eV": 0.55, "0 to 1.5 eV": 0.67}, "shares_at_the_fermi_level_percent": {"Zr 4d": 51, "Ti 3d": 25, "In 5p": 15, "In 5s": 2, "the rest": 6}, "states_at_the_fermi_level_per_eV_per_atom_of_its_element": {"Zr 4d": 0.84, "Ti 3d": 0.83, "In 5s": 0.024, "In 5p": 0.17}}, "structure": {"cell": {"a": 4.362, "b": 13.08, "c": 4.44}, "sites": [["Zr", "4i", 0, 0.3371, 0], ["Ti", "2a", 0, 0, 0], ["In", "2c", 0.5, 0, 0.5], ["In", "4j", 0, 0.1642, 0.5]], "relaxed_in": "r²SCAN", "starting_structure": "a calculated one from the Alexandria database"}, "ground_state": {"method": "r²SCAN", "program": "our DFT code", "energy_above_hull_meV_per_atom": 0, "magnetic_order": "antiferromagnetic"}, "notes_on_the_results": {"notes": ["Within 1.5 eV of the Fermi level the density of states, per eV and atom and averaged over about 0.1 eV, is highest (0.94) at −0.75 eV. It stays above half of that from −2.83 to +0.42 eV, which reaches beyond those 1.5 eV. Within 1.5 eV of the Fermi level it is lowest (0.42) at +0.50 eV."]}, "run_times": {"this_property": ["Our DFT code, r²SCAN single point with density of states (12 atoms, 324 k-points, 2,048-point k-mesh for the density of states, spin-polarised): 88 s on 16 vCPUs (AMD EPYC)."]}}